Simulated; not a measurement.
{"formula": "La2Rh4SnP3", "space_group": "P-4m2", "property": "optical response and colour of a metal", "method": {"name": "r²SCAN", "program": "dft", "known_error": "In our tests on 21 metals, its reflectance near 633 nm missed the measured one by 4 percentage points in the median, but by 19 to 28 in copper, TiN and AuAl₂, and in an earlier test by 38 in VN."}, "notes": ["The spectrum is that of independent particles, without local fields or spin–orbit coupling. The free electrons' damping isn't calculated, but taken as 0.1 eV. The transitions between bands are smeared by 0.1 eV, and their lifetimes, which would smooth peaks and dips, are left out.", "A reflectance is a flat surface's at normal incidence, and the colour is that of its mirror reflection in daylight. They and ε are means over polarisations. The film is free-standing and has that mean ε, and the sunlight is AM1.5G. The sphere is far smaller than the wavelength, and a value for a range is a mean over photon energy.", "r²SCAN misplaces the f levels of La, so the transitions from or to them are unreliable.", "The lowest plasmon is taken as the first energy at which ε₁ rises through zero with an ε₂ under 2, or under 5 if that zero is sharp. The strongest peak of energy loss can lie far higher. Over 8 eV ε₁ often grazes zero, so the plasmon can be many eV wide, and another zero could have counted. Its energy hasn't been tested against measurement."], "structure": {"cell": {"a": 4.158, "c": 10.419}, "sites": [["La", "2g", 0, 0.5, 0.2407], ["Rh", "1a", 0, 0, 0], ["Rh", "1b", 0.5, 0.5, 0], ["Rh", "2g", 0, 0.5, 0.6488], ["Sn", "1c", 0.5, 0.5, 0.5], ["P", "1d", 0, 0, 0.5], ["P", "2g", 0, 0.5, 0.8724]], "relaxed_in": "r²SCAN", "starting_structure": "a calculated one from the Alexandria database"}, "values": {"unscreened_plasma_energy_of_free_electrons_eV": 3.52, "least_unscreened_plasma_energy_over_polarisations_eV": 2.92, "polarisation_of_plasmon_and_onset": "across c", "lowest_plasmon_eV": 15.9, "interband_onset_eV": null, "reflectance_percent": {"450 nm": 44, "550 nm": 46, "633 nm": 48, "650 nm": 48}, "permittivity_at_633_nm": {"ε1": 2.3, "ε2": 16}, "interband_ε2": {"0.5 eV": 38, "0.75 eV": 29, "1 eV": 29, "1.25 eV": 29, "1.5 eV": 18, "2 eV": 16, "3 eV": 10, "5 eV": 11}, "colour_CIELAB": {"L*": 73, "a*": 3, "b*": 3, "C*": 4}, "sunlight_absorbed_by_an_opaque_piece_percent": 48, "daylight_through_a_10_nm_film_percent": 31, "width_of_hyperbolic_range_eV": 0.0, "absorption_of_a_small_sphere_in_water_um2_per_um3": {"400 to 700 nm": 17, "700 to 1350 nm": 6.4}, "mean_interband_ε2_from_800_to_2500_nm": 28}, "ground_state": {"method": "r²SCAN", "program": "dft", "energy_above_hull_meV_per_atom": 113, "magnetic_order": "none"}, "notes_on_the_results": {"notes": ["The free electrons' plasma energy is 3.52 eV (3.8 across c and 2.9 along c). The plasmon is given for light polarised across c, where the crystal conducts best. That polarisation's ε₁ first rises through zero at 0.94 eV, but with an ε₂ of 27 that is too damped to count as a plasmon. The lowest zero that is sharp, or has little loss, is the plasmon at 15.90 eV.", "For light polarised across c, the ε₂ of the transitions between bands is already over 1 at 0.3 eV, the lowest energy that is looked at, so no onset is given. A clear window, in which it stays under 1 just above the plasmon, is looked for only where the plasmon lies under 5 eV.", "At 633 nm, depending on the polarisation, it reflects 49% across c and 47% along c, a contrast of 2 points.", "The absorption of a small sphere of it in water has no strong, clear peak between 0.5 and 5 eV, but rises to 40 μm² per μm³ by 5 eV. The sphere's plasmon needs ε₁ near −3.5 and a small ε₂.", "From 5.64 eV to 6.64 eV, ε₁ is negative for one polarisation and positive for another, and that is the widest of several such stretches. But to count as hyperbolic it has to be larger in size than ε₂ in both, and no such range is 0.05 eV wide. Within that stretch it comes nearest at 6.16 eV, where ε is 0.54 + 7.1i across c and −0.54 + 7.0i along c."]}, "run_times": {"this_property": ["r²SCAN single point with independent-particle optics (10 atoms, 384 k-points, 192-point k-mesh for the optics, 159 bands, k·p interpolation between the k-points): 2.0 min on 4 vCPUs (Intel Xeon)."]}}